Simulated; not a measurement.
{"formula": "Nb21S8", "space_group": "I4/m", "property": "Bader charges", "method": {"name": "r²SCAN, with Bader's analysis of the density", "program": "our DFT code", "known_error": "In our tests on over 100 crystals, our DFT code's and VASP's mean charges of an element differed by 0.01 e in the median, and by about 0.3 e at most, in perchlorates, where our DFT code's match a calculation with all the electrons."}, "notes": ["Sites are numbered by element in the order of the structure's list, and are given only where an element's atoms differ by 0.05 e or more.", "A Bader charge is not an oxidation state: in a salt it's usually smaller, and in an alloy it also counts how the atoms share the space.", "Our own script averages the atoms' charges, and gives any maximum of the density on a bond between two like atoms of a non-metal or metalloid to those atoms.", "Electrons between the atoms, as in an electride, count as an atom's unless the density has a maximum there."], "values": {"mean_charges_e": {"Nb": 0.55, "S": -1.44}, "charges_of_unlike_sites_e": {"Nb1": 0.7, "Nb2": 0.56, "Nb3": 0.24, "Nb4": 0.32, "Nb5": 0.75, "Nb6": 0.84}, "mean_basin_volumes_Å3": {"Nb": 16.4, "S": 16.8}}, "structure": {"cell": {"a": 16.839, "c": 3.369}, "sites": [["Nb", "2a", 0, 0, 0], ["Nb", "8h", 0.0198, 0.2775, 0], ["Nb", "8h", 0.0816, 0.5497, 0], ["Nb", "8h", 0.1852, 0.3838, 0], ["Nb", "8h", 0.1908, 0.8015, 0], ["Nb", "8h", 0.3656, 0.4516, 0], ["S", "8h", 0.0643, 0.1371, 0], ["S", "8h", 0.213, 0.6356, 0]], "relaxed_in": "r²SCAN", "starting_structure": "a calculated one from the Materials Project"}, "ground_state": {"method": "r²SCAN", "program": "our DFT code", "energy_above_hull_meV_per_atom": 7, "magnetic_order": "none"}, "run_times": {"this_property": ["Our DFT code, r²SCAN single point with Bader charges (29 atoms, 270 k-points): 69 s on 16 vCPUs (AMD EPYC)."]}}